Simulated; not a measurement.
{"formula": "K3Y2ScS6", "space_group": "C2/m", "property": "lattice thermal conductivity", "of": {"temperature_K": 600}, "method": {"name": "the phonons' Boltzmann equation with three-phonon, four-phonon and isotope scattering, and wave-like tunnelling between branches, on forces from r²SCAN+rVV10", "program": "The DFT code, phono3py 4.13 and FourPhonon 1.3, with our own scripts for the force constants", "known_error": "In our test of r²SCAN near 300 K on 44 crystals that are bonded in three dimensions, it lay typically 13% above single crystals' measured values and 50% above polycrystals', and one in ten was off by a factor of 2."}, "notes": ["Y and Sc are ordered here on sites with like surroundings, over which a real sample may mix them at random. The conductivity is the ordered model's. Scattering by disorder is left out, so the disordered alloy's may be several times lower, above all where it mixes unlike masses.", "The conductivity is a mean over directions, for the perfect lattice as it is at 0 K, whether or not that survives to this temperature.", "The force constants were fitted to the forces in 118 randomly displaced supercells, with Born charges found by perturbation theory with r²SCAN.", "The strongest bonds set the cubic forces' share, which says little of a loosely held atom.", "The carriers' medians are weighted by the heat that each mode carries, and that of the free path needn't be the product of the other two. These medians follow whichever modes still carry the heat, so more scattering can raise them.", "Branches are counted from the lowest at each wavevector.", "The phonons' mesh has 810 wavevectors, and a listed mode's share of the heat is that of all its equivalent wavevectors together. The modes nearest Γ also stand for the longer waves that the mesh misses, so their shares, and those of the lowest frequencies, depend on the mesh.", "Tunnelling between branches is in the conductivity, and is left out of the shares of the heat and of the medians.", "An element's sites are numbered in the order in which the structure lists them.", "Wavevectors q are in the reciprocal axes of the conventional cell.", "The remaining notes are on the crystal's structure and ground state.", "The gap in r²SCAN+rVV10 is typically 20 to 30% too narrow, by our tests."], "values": {"conductivity_W_per_m_K": 2.0, "conductivity_by_axis_W_per_m_K": {"a": 2.5, "b": 2.2, "c": 1.5}, "principal_conductivities_W_per_m_K": [1.4, 2.2, 2.5], "isotopically_pure_conductivity_W_per_m_K": 2.0, "conductivity_in_100_nm_grains_W_per_m_K": 1.7, "conductivity_by_axis_within_one_100_nm_grain_W_per_m_K": {"a": 2.0, "b": 1.9, "c": 1.2}, "frequency_below_which_heat_is_carried_in_100_nm_grains_cm-1": {"50%": 71, "90%": 156}, "percent_of_heat_by_the_lowest_three_branches_in_100_nm_grains": 72, "lattice_thermal_diffusivity_mm2_per_s": 1.2, "isochoric_heat_capacity_MJ_per_m3_K": 1.65, "heat_carriers": {"median_free_path_nm": 13, "median_speed_km_per_s": 2.9, "median_lifetime_ps": 4.1, "percent_of_heat_capacity_that_carries_half_the_heat": 1.4}, "frequency_below_which_heat_is_carried_cm-1": {"50%": 64, "90%": 145}, "percent_of_heat_by_frequency_cm-1": {"0 to 20": 6, "20 to 40": 22, "40 to 60": 18, "60 to 80": 22, "80 to 100": 12, "100 to 120": 6, "120 to 140": 4, "140 to 160": 3, "160 to 180": 2, "180 to 200": 1, "over 200": 5}, "percent_of_heat_by_branch": {"1": 29, "2": 21, "3": 27, "4": 3, "5": 2, "6": 2, "7 to 36": 16}, "modes_that_carry_the_most_heat": [{"branch": 3, "at": "q = (1/9, 0, 0)", "equivalent_wavevectors": 2, "frequency_cm-1": 31, "speed_km_per_s": 5.6, "lifetime_ps": 28, "percent_of_heat": 3.1}, {"branch": 3, "at": "q = (0, 0, 1/9)", "equivalent_wavevectors": 2, "frequency_cm-1": 27, "speed_km_per_s": 5.2, "lifetime_ps": 30, "percent_of_heat": 2.6}, {"branch": 1, "at": "q = (1/9, 0, −1/9)", "equivalent_wavevectors": 2, "frequency_cm-1": 19, "speed_km_per_s": 3.0, "lifetime_ps": 68, "percent_of_heat": 2.2}, {"branch": 3, "at": "q = (0, 1/5, 0)", "equivalent_wavevectors": 2, "frequency_cm-1": 33, "speed_km_per_s": 5.8, "lifetime_ps": 14, "percent_of_heat": 1.8}, {"branch": 1, "at": "q = (0, 1/5, 1/9)", "equivalent_wavevectors": 4, "frequency_cm-1": 24, "speed_km_per_s": 3.4, "lifetime_ps": 23, "percent_of_heat": 1.6}, {"branch": 3, "at": "q = (1/9, 1/5, −1/9)", "equivalent_wavevectors": 4, "frequency_cm-1": 47, "speed_km_per_s": 5.5, "lifetime_ps": 8.5, "percent_of_heat": 1.6}, {"branch": 2, "at": "q = (1/9, 0, −1/9)", "equivalent_wavevectors": 2, "frequency_cm-1": 19, "speed_km_per_s": 3.0, "lifetime_ps": 41, "percent_of_heat": 1.3}, {"branch": 1, "at": "q = (1/9, 0, 1/9)", "equivalent_wavevectors": 2, "frequency_cm-1": 28, "speed_km_per_s": 3.2, "lifetime_ps": 38, "percent_of_heat": 1.1}], "heat_capacity_weighted_anharmonic_linewidth_percent_of_frequency": 3.1, "cubic_forces_at_classical_thermal_displacements_percent_of_harmonic": 25, "four_phonon_percent_of_heat_carrying_phonons_scattering": 11, "tunnelling_percent_of_conductivity": 13}, "structure": {"cell": {"a": 6.85, "b": 11.867, "c": 7.606, "beta": 107.5}, "sites": [["K", "2a", 0, 0, 0], ["K", "4g", 0, 0.3313, 0], ["Y", "4h", 0, 0.1664, 0.5], ["Sc", "2d", 0, 0.5, 0.5], ["S", "4i", 0.2461, 0, 0.7012], ["S", "8j", 0.2275, 0.3394, 0.7007]], "relaxed_in": "r²SCAN+rVV10", "starting_structure": "a calculated one from the Alexandria database"}, "ground_state": {"method": "r²SCAN+rVV10", "program": "dft", "energy_above_hull_meV_per_atom": 8, "magnetic_order": "none"}, "notes_on_the_results": {"notes": ["The direction of the lowest principal value lies 2° from the normal to a and b.", "The conductivity would be 12% higher without four-phonon scattering, and unchanged in the relaxation-time approximation.", "Our own correction for the longest sound waves, which phono3py's mesh samples poorly, gives 9% of the conductivity.", "The grains' walls are taken to scatter every phonon. The conductivity in grains includes 0.27 W/(m K) of tunnelling, which was calculated again with the walls' scattering added to the modes' widths. The values by axis within one grain include tunnelling.", "Tunnelling isn't calculated again for the mean values without four-phonon scattering and with one isotope of each element, but is held at 0.27 W/(m K).", "By the fitted force constants, the lowest optical mode at Γ is 110 cm⁻¹, with 87% of its kinetic energy on Y and 13% on S; and the lowest mode of the waves that double the cell, at q = (0, 0, 1/2), is 56 cm⁻¹, moving the atoms mostly along a, with 52% of its kinetic energy on Y, 36% on S (24% on S2 and 12% on S1) and 12% on Sc. A mode can be low because its atoms are heavy, so these shares needn't show which atom is held most loosely.", "A separate calculation of its harmonic spectrum, by frozen waves, found no imaginary mode at its own wavevectors."]}, "run_times": {"this_property": ["Drawing of randomly displaced supercells: 1 s on 4 vCPUs (Intel Xeon).", "r²SCAN+rVV10 single point, 122 runs: from 8 s (36 atoms, 2×2×2 k-mesh) to 46 s (60 atoms, 16 k-points) on 16 vCPUs (Intel Xeon), summing to 33 min.", "r²SCAN DFPT permittivity and Born charges with their ground state (12 atoms, 60 k-points, further k-points of its own for the field's response): 35 s on 16 vCPUs (Intel Xeon).", "phono3py and FourPhonon, phonon Boltzmann transport with three-phonon scattering and randomly sampled four-phonon processes, after a fit of force constants to given forces (12 atoms, 810 three-phonon q-points): 4.5 min on 16 vCPUs (AMD EPYC).", "Together these used 10 vCPU-hours."]}}